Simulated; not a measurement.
{"material": "amorphous Si₀.₇Hf₀.₃O₂ on Ga₂AsP", "family": "amorphous insulators on silicon, germanium and other cubic channels", "design": {"channel": "Ga2AsP", "host": "Si", "guest": "Hf", "share": 0.3, "nitrogen": 0}, "what": "one periodic stack of amorphous Si₀.₇Hf₀.₃O₂ and Ga₂AsP(001), with two interfaces", "formula": "Ga48Hf13As20O100P20Si31", "method": "A stack is periodic, with two abrupt interfaces on Ga₂AsP(001), and has no native oxide, interlayer, hydrogen or fixed charge. Both of the channel's faces end in Ga. The insulator has just enough extra anions to take the electrons of the faces' cut bonds. The channel is an unstrained, ordered cell of eight atoms, and not a random alloy. The insulator was melted and quenched between the faces by the learned potential PET-MAD, with every mass set to 25 u, under restraints that keep the channel whole, its back bonds free of anions, the anions apart and the film unpolarised. Then r²SCAN relaxed it for up to about eight steps at one k-point, with the channel's inner planes held, and lined up the two sides by the potentials at their atoms. The insulator's edges are medians over 6 cells of the glass alone, which PET-MAD quenched and r²SCAN relaxed. They are from PBE0 with 1/ε∞ of exact exchange, in one snapshot of PET-MAD's zero-point and 300 K vibrations. The channel's edges are HSE06's at r²SCAN's lattice, with the valence edge raised as spin–orbit coupling raises r²SCAN's. The code is our DFT code, but for the channel's lattice and spin–orbit shift and the glass's ε∞, which are VASP's.", "check_against_measurements": {"summary": "This method failed its check, against internal photoemission from one group on 12 channels and photoemission from seven groups on silicon. Between channels, a change in the insulator's conduction edge over the channel's valence edge was 0.68 eV off (root mean square), where 0.5 was allowed and predicting no change gives 0.70. A change of insulator was 0.69 eV off for electrons, against 0.64, and 0.87 for holes, against 0.92. Without silica, both were about twice as far off as predicting no change. Against internal photoemission, the conduction edges of insulators other than silica lay 0.5 eV too low on silicon, on average, and 0.5 eV too high on germanium. Barriers for holes were 0.7 eV too high on average, and Al₂O₃'s and HfO₂'s on silicon 0.9 to 2.3 eV too high. Nine of the alloy channels weren't compared, SiGe among them. The channel's gap, which the barrier for electrons subtracts, is unchecked, as are the density, the permittivity and the bonds.", "properties": {}}, "caveats": ["The potential feels no long-range field, and it sets where the ions near the interface end up, and so the interface's dipole. Melting eight pairs again in r²SCAN moved their mean barriers by up to 0.7 eV, and the standard errors leave that out.", "A stack has a gap if r²SCAN gives it over 0.3 eV at its one k-point. The others are averaged in, and the mean is unsound if they are the majority.", "By our own rule, a cell is partly crystallised if its cations' strongest Bragg peak is over half a perfect crystal's. Glassy ones have 0.15 to 0.4 of it, and some lie between.", "The hybrid's gaps of these glasses can miss those of real films by about 2 eV either way. Silica's is 9.9 eV against a measured 8.9 (Afanas'ev and Stesmans, 2000)."], "this_stack": {"electron_barrier_ev": 2.518, "hole_barrier_ev": 4.113, "r2scan_gap_at_one_k_point_ev": 1.926}, "mean_of_all_stacks": {"electron_barrier_ev": 2.829, "hole_barrier_ev": 3.803, "percent_with_a_gap": 100.0}, "partly_crystallised": false, "strongest_bragg_peak_of_the_cations": 0.149, "mean_atom_of_the_channel_faces": {"bonds_to_insulator_anions": 2.0, "bonds_to_insulator_cations": 0.062, "bonds_along_the_face": 0.0, "share_with_under_four_bonds": 0.0}, "largest_force_left_ev_angstrom": 0.149, "quench_ps": 13.8, "structure_from_learned_potential": {"lattice_angstrom": [[11.115, 0.0, 0.0], [0.0, 11.115, 0.0], [0.0, 0.0, 31.346]], "sites_fractional": [["Ga", 0.0426, 0.0187, 0.4347], ["Ga", 0.2377, 0.2499, 0.4451], ["Ga", 0.0154, 0.5234, 0.4468], ["Ga", 0.2343, 0.7383, 0.4527], ["Ga", 0.5307, 0.025, 0.4446], ["Ga", 0.744, 0.2249, 0.4402], ["Ga", 0.4643, 0.4515, 0.4513], ["Ga", 0.7397, 0.7621, 0.4415], ["P", 0.1217, 0.3827, 0.4017], ["As", 0.3724, 0.1256, 0.4017], ["P", 0.138, 0.8655, 0.3985], ["As", 0.3716, 0.6162, 0.4073], ["P", 0.6241, 0.3743, 0.4039], ["As", 0.8819, 0.1183, 0.3949], ["P", 0.6214, 0.8816, 0.3971], ["As", 0.8808, 0.6371, 0.4009], ["Ga", 0.0057, 0.255, 0.3547], ["Ga", 0.2525, 0.0014, 0.3549], ["Ga", 0.0063, 0.7525, 0.3541], ["Ga", 0.2462, 0.5024, 0.3566], ["Ga", 0.5037, 0.2505, 0.357], ["Ga", 0.7448, 0.9976, 0.3529], ["Ga", 0.5006, 0.7475, 0.3574], ["Ga", 0.745, 0.5027, 0.3581], ["P", 0.125, 0.125, 0.3103], ["As", 0.375, 0.375, 0.3103], ["P", 0.125, 0.625, 0.3103], ["As", 0.375, 0.875, 0.3103], ["P", 0.625, 0.125, 0.3103], ["As", 0.875, 0.375, 0.3103], ["P", 0.625, 0.625, 0.3103], ["As", 0.875, 0.875, 0.3103], ["Ga", 0.0044, 0.0, 0.2659], ["Ga", 0.2456, 0.25, 0.2659], ["Ga", 0.0044, 0.5, 0.2659], ["Ga", 0.2456, 0.75, 0.2659], ["Ga", 0.5044, 0.0, 0.2659], ["Ga", 0.7456, 0.25, 0.2659], ["Ga", 0.5044, 0.5, 0.2659], ["Ga", 0.7456, 0.75, 0.2659], ["P", 0.125, 0.375, 0.2216], ["As", 0.375, 0.125, 0.2216], ["P", 0.125, 0.875, 0.2216], ["As", 0.375, 0.625, 0.2216], ["P", 0.625, 0.375, 0.2216], ["As", 0.875, 0.125, 0.2216], ["P", 0.625, 0.875, 0.2216], ["As", 0.875, 0.625, 0.2216], ["Ga", 0.0044, 0.25, 0.1773], ["Ga", 0.2456, 0.0, 0.1773], ["Ga", 0.0044, 0.75, 0.1773], ["Ga", 0.2456, 0.5, 0.1773], ["Ga", 0.5044, 0.25, 0.1773], ["Ga", 0.7456, 0.0, 0.1773], ["Ga", 0.5044, 0.75, 0.1773], ["Ga", 0.7456, 0.5, 0.1773], ["P", 0.125, 0.125, 0.133], ["As", 0.375, 0.375, 0.133], ["P", 0.125, 0.625, 0.133], ["As", 0.375, 0.875, 0.133], ["P", 0.625, 0.125, 0.133], ["As", 0.875, 0.375, 0.133], ["P", 0.625, 0.625, 0.133], ["As", 0.875, 0.875, 0.133], ["Ga", 0.0136, 0.9929, 0.0885], ["Ga", 0.2445, 0.2514, 0.0876], ["Ga", 0.0098, 0.4961, 0.087], ["Ga", 0.2458, 0.7486, 0.0877], ["Ga", 0.5073, 0.9976, 0.0896], ["Ga", 0.7524, 0.2446, 0.0885], ["Ga", 0.5084, 0.4953, 0.0914], ["Ga", 0.7464, 0.7495, 0.0933], ["P", 0.1298, 0.3755, 0.0378], ["As", 0.3762, 0.1218, 0.0458], ["P", 0.1202, 0.8619, 0.0394], ["As", 0.3835, 0.6197, 0.0483], ["P", 0.6216, 0.3669, 0.0468], ["As", 0.8935, 0.1256, 0.0464], ["P", 0.6298, 0.8674, 0.0498], ["As", 0.8754, 0.6326, 0.05], ["Ga", 0.0222, 0.2287, 0.995], ["Ga", 0.2413, 0.0006, 0.0034], ["Ga", 0.9529, 0.7637, 0.9954], ["Ga", 0.282, 0.488, 0.9998], ["Ga", 0.485, 0.2636, 0.002], ["Ga", 0.7689, 0.9802, 0.0115], ["Ga", 0.5234, 0.7331, 0.0065], ["Ga", 0.737, 0.51, 0.0127], ["O", 0.8236, 0.5659, 0.7359], ["O", 0.9964, 0.849, 0.8909], ["O", 0.4808, 0.9632, 0.4933], ["Si", 0.0731, 0.0122, 0.7735], ["Si", 0.867, 0.3709, 0.5161], ["O", 0.9796, 0.6581, 0.7872], ["O", 0.5704, 0.9752, 0.644], ["O", 0.9389, 0.7968, 0.547], ["O", 0.694, 0.1852, 0.6606], ["Si", 0.5938, 0.8109, 0.781], ["O", 0.3427, 0.3472, 0.4772], ["O", 0.854, 0.2516, 0.4864], ["O", 0.3135, 0.9218, 0.685], ["O", 0.6068, 0.7365, 0.9095], ["O", 0.4897, 0.2981, 0.7623], ["O", 0.0192, 0.5711, 0.5717], ["O", 0.7005, 0.9009, 0.7966], ["Si", 0.5148, 0.8511, 0.9191], ["Si", 0.0304, 0.9802, 0.8716], ["O", 0.8908, 0.08, 0.6405], ["Si", 0.2302, 0.0978, 0.9271], ["Si", 0.1326, 0.2336, 0.7324], ["O", 0.1808, 0.4411, 0.5465], ["O", 0.3099, 0.9963, 0.9506], ["O", 0.1057, 0.4634, 0.6622], ["O", 0.1779, 0.1396, 0.6965], ["Si", 0.1359, 0.5812, 0.5376], ["O", 0.1573, 0.6812, 0.8905], ["O", 0.7198, 0.6602, 0.5688], ["Hf", 0.4247, 0.3491, 0.9091], ["Si", 0.274, 0.6089, 0.9069], ["Si", 0.6243, 0.1063, 0.9421], ["O", 0.8933, 0.8075, 0.7275], ["O", 0.1411, 0.1266, 0.9707], ["O", 0.965, 0.3102, 0.5504], ["Si", 0.8212, 0.3165, 0.8241], ["Si", 0.9258, 0.6764, 0.7396], ["O", 0.4884, 0.4931, 0.5086], ["O", 0.0256, 0.9715, 0.8204], ["O", 0.9427, 0.6138, 0.8679], ["O", 0.3087, 0.7741, 0.8079], ["O", 0.8595, 0.441, 0.9832], ["O", 0.3192, 0.2099, 0.5574], ["Si", 0.1564, 0.5969, 0.6815], ["Si", 0.5585, 0.3801, 0.7989], ["Si", 0.628, 0.0662, 0.6785], ["O", 0.6773, 0.3401, 0.8243], ["Si", 0.8853, 0.9005, 0.5169], ["O", 0.374, 0.9333, 0.5655], ["O", 0.4475, 0.3618, 0.8351], ["O", 0.5256, 0.4946, 0.9158], ["O", 0.1147, 0.5005, 0.8282], ["Hf", 0.9082, 0.9334, 0.6776], ["O", 0.8524, 0.1904, 0.8032], ["O", 0.4802, 0.8605, 0.7533], ["Hf", 0.9888, 0.1304, 0.5207], ["Si", 0.1552, 0.4099, 0.8665], ["O", 0.8603, 0.8856, 0.9777], ["O", 0.2382, 0.327, 0.7462], ["O", 0.1111, 0.0904, 0.5624], ["Si", 0.2207, 0.1517, 0.5875], ["O", 0.5338, 0.3053, 0.5605], ["O", 0.6286, 0.14, 0.4637], ["O", 0.1551, 0.035, 0.8886], ["O", 0.1334, 0.1486, 0.7767], ["O", 0.7403, 0.4145, 0.5378], ["O", 0.2676, 0.5997, 0.9573], ["O", 0.7482, 0.5414, 0.9099], ["O", 0.955, 0.0271, 0.7434], ["Si", 0.8662, 0.1889, 0.906], ["Si", 0.6642, 0.3402, 0.5751], ["O", 0.8662, 0.8091, 0.6373], ["O", 0.3815, 0.3739, 0.9739], ["O", 0.9279, 0.0729, 0.8866], ["O", 0.5284, 0.2202, 0.9437], ["O", 0.2782, 0.84, 0.4934], ["Si", 0.7104, 0.4857, 0.6563], ["O", 0.9236, 0.4824, 0.4923], ["O", 0.8599, 0.0258, 0.5426], ["Hf", 0.4123, 0.9124, 0.625], ["O", 0.1693, 0.9191, 0.7553], ["O", 0.3873, 0.1072, 0.7825], ["O", 0.7338, 0.0029, 0.7088], ["O", 0.2675, 0.0552, 0.6258], ["O", 0.6312, 0.126, 0.779], ["O", 0.6254, 0.5691, 0.6873], ["O", 0.9313, 0.2525, 0.9458], ["Hf", 0.8994, 0.4614, 0.9248], ["O", 0.6615, 0.7142, 0.7514], ["O", 0.4063, 0.7375, 0.6195], ["O", 0.2358, 0.6713, 0.5576], ["Si", 0.4097, 0.765, 0.8443], ["Si", 0.6241, 0.5988, 0.9258], ["Hf", 0.9302, 0.4313, 0.6917], ["Si", 0.2023, 0.0139, 0.6719], ["O", 0.6531, 0.6403, 0.4653], ["O", 0.2793, 0.4645, 0.8896], ["O", 0.6637, 0.0965, 0.9909], ["O", 0.7788, 0.8522, 0.4876], ["O", 0.5123, 0.1105, 0.7071], ["O", 0.757, 0.3879, 0.6917], ["O", 0.5854, 0.9777, 0.9243], ["O", 0.43, 0.8768, 0.8775], ["Si", 0.9804, 0.5521, 0.8219], ["Si", 0.3121, 0.6387, 0.6014], ["O", 0.1247, 0.6169, 0.4855], ["O", 0.8609, 0.3117, 0.8756], ["O", 0.1916, 0.2874, 0.844], ["O", 0.5387, 0.7387, 0.8218], ["O", 0.3828, 0.6595, 0.8791], ["Si", 0.6712, 0.5789, 0.7365], ["Si", 0.8176, 0.2002, 0.6322], ["O", 0.9949, 0.9613, 0.4874], ["O", 0.4791, 0.7507, 0.5292], ["O", 0.6448, 0.4319, 0.6155], ["O", 0.4517, 0.8104, 0.9631], ["O", 0.9735, 0.6611, 0.9459], ["Hf", 0.7828, 0.0398, 0.7716], ["Hf", 0.876, 0.6895, 0.5923], ["Si", 0.5065, 0.1481, 0.7562], ["O", 0.92, 0.314, 0.6385], ["O", 0.8405, 0.5486, 0.6427], ["Hf", 0.061, 0.3924, 0.5996], ["O", 0.066, 0.418, 0.9059], ["O", 0.3713, 0.508, 0.5929], ["O", 0.631, 0.6133, 0.9798], ["O", 0.2008, 0.6506, 0.6368], ["Hf", 0.3065, 0.8112, 0.7451], ["O", 0.8906, 0.441, 0.8106], ["Hf", 0.3097, 0.2612, 0.7979], ["Si", 0.0176, 0.7084, 0.8991], ["O", 0.084, 0.9355, 0.6678], ["O", 0.0083, 0.3038, 0.7258], ["Hf", 0.376, 0.378, 0.545], ["O", 0.1665, 0.2641, 0.6146], ["Hf", 0.6009, 0.6304, 0.5231], ["O", 0.3044, 0.2127, 0.9112], ["O", 0.7563, 0.2318, 0.5865], ["O", 0.2454, 0.654, 0.7175], ["Si", 0.4006, 0.8717, 0.5192], ["O", 0.5997, 0.4983, 0.772], ["O", 0.1113, 0.1514, 0.4672], ["O", 0.0206, 0.6124, 0.7055], ["O", 0.7276, 0.1573, 0.9115]]}, "structure_after_r2scan": {"lattice_angstrom": [[11.115, 0.0, 0.0], [0.0, 11.115, 0.0], [0.0, 0.0, 31.346]], "sites_fractional": [["Ga", 0.0432, 0.0191, 0.4335], ["Ga", 0.2357, 0.2512, 0.4419], ["Ga", 0.0163, 0.5268, 0.4436], ["Ga", 0.2352, 0.742, 0.4494], ["Ga", 0.534, 0.0208, 0.4427], ["Ga", 0.7391, 0.2249, 0.4387], ["Ga", 0.4644, 0.4487, 0.4464], ["Ga", 0.7386, 0.7643, 0.4382], ["P", 0.12, 0.3838, 0.3994], ["As", 0.3728, 0.123, 0.4017], ["P", 0.1371, 0.8668, 0.3966], ["As", 0.3726, 0.6174, 0.4055], ["P", 0.6252, 0.3748, 0.4015], ["As", 0.8803, 0.1168, 0.3951], ["P", 0.6196, 0.8805, 0.3937], ["As", 0.8795, 0.6379, 0.3987], ["Ga", 0.0037, 0.2532, 0.3544], ["Ga", 0.2528, 0.0023, 0.3542], ["Ga", 0.0063, 0.7528, 0.353], ["Ga", 0.2462, 0.5033, 0.3556], ["Ga", 0.5035, 0.2485, 0.3564], ["Ga", 0.7454, 0.9977, 0.3521], ["Ga", 0.4994, 0.7457, 0.3559], ["Ga", 0.7463, 0.5033, 0.3568], ["P", 0.125, 0.125, 0.3103], ["As", 0.375, 0.375, 0.3103], ["P", 0.125, 0.625, 0.3103], ["As", 0.375, 0.875, 0.3103], ["P", 0.625, 0.125, 0.3103], ["As", 0.875, 0.375, 0.3103], ["P", 0.625, 0.625, 0.3103], ["As", 0.875, 0.875, 0.3103], ["Ga", 0.0044, 0.0, 0.2659], ["Ga", 0.2456, 0.25, 0.2659], ["Ga", 0.0044, 0.5, 0.2659], ["Ga", 0.2456, 0.75, 0.2659], ["Ga", 0.5044, 0.0, 0.2659], ["Ga", 0.7456, 0.25, 0.2659], ["Ga", 0.5044, 0.5, 0.2659], ["Ga", 0.7456, 0.75, 0.2659], ["P", 0.125, 0.375, 0.2216], ["As", 0.375, 0.125, 0.2216], ["P", 0.125, 0.875, 0.2216], ["As", 0.375, 0.625, 0.2216], ["P", 0.625, 0.375, 0.2216], ["As", 0.875, 0.125, 0.2216], ["P", 0.625, 0.875, 0.2216], ["As", 0.875, 0.625, 0.2216], ["Ga", 0.0044, 0.25, 0.1773], ["Ga", 0.2456, 0.0, 0.1773], ["Ga", 0.0044, 0.75, 0.1773], ["Ga", 0.2456, 0.5, 0.1773], ["Ga", 0.5044, 0.25, 0.1773], ["Ga", 0.7456, 0.0, 0.1773], ["Ga", 0.5044, 0.75, 0.1773], ["Ga", 0.7456, 0.5, 0.1773], ["P", 0.125, 0.125, 0.133], ["As", 0.375, 0.375, 0.133], ["P", 0.125, 0.625, 0.133], ["As", 0.375, 0.875, 0.133], ["P", 0.625, 0.125, 0.133], ["As", 0.875, 0.375, 0.133], ["P", 0.625, 0.625, 0.133], ["As", 0.875, 0.875, 0.133], ["Ga", 0.01, 0.9961, 0.0876], ["Ga", 0.2414, 0.2517, 0.0873], ["Ga", 0.0059, 0.4991, 0.087], ["Ga", 0.2406, 0.7533, 0.0878], ["Ga", 0.5056, 0.9968, 0.09], ["Ga", 0.7505, 0.247, 0.0894], ["Ga", 0.5055, 0.4984, 0.0906], ["Ga", 0.7453, 0.7495, 0.0918], ["P", 0.1178, 0.3737, 0.0374], ["As", 0.3715, 0.1161, 0.0463], ["P", 0.1149, 0.8634, 0.0376], ["As", 0.3802, 0.6287, 0.0473], ["P", 0.6252, 0.3705, 0.0468], ["As", 0.8835, 0.1261, 0.0452], ["P", 0.6246, 0.8663, 0.0478], ["As", 0.8734, 0.6332, 0.0467], ["Ga", 0.0047, 0.2287, 0.9922], ["Ga", 0.2373, 0.0009, 0.0015], ["Ga", 0.9464, 0.7688, 0.9922], ["Ga", 0.2748, 0.4868, 0.0057], ["Ga", 0.5, 0.2452, 0.0065], ["Ga", 0.7598, 0.9821, 0.009], ["Ga", 0.5197, 0.7346, 0.0022], ["Ga", 0.7356, 0.5111, 0.0084], ["O", 0.8256, 0.5812, 0.7282], ["O", 0.0063, 0.8551, 0.8851], ["O", 0.511, 0.9262, 0.4872], ["Si", 0.0736, 0.021, 0.7678], ["Si", 0.8653, 0.3768, 0.5123], ["O", 0.9851, 0.6588, 0.7813], ["O", 0.5816, 0.9762, 0.6349], ["O", 0.9276, 0.7946, 0.5395], ["O", 0.6998, 0.1893, 0.6547], ["Si", 0.5916, 0.8244, 0.7744], ["O", 0.3407, 0.3503, 0.4722], ["O", 0.8514, 0.256, 0.4835], ["O", 0.3155, 0.9279, 0.6788], ["O", 0.5942, 0.7378, 0.906], ["O", 0.51, 0.3154, 0.741], ["O", 0.0219, 0.5754, 0.5667], ["O", 0.6955, 0.9155, 0.7912], ["Si", 0.5005, 0.8509, 0.9155], ["Si", 0.0239, 0.992, 0.8671], ["O", 0.8931, 0.08, 0.6328], ["Si", 0.212, 0.1111, 0.9283], ["Si", 0.1312, 0.2386, 0.7241], ["O", 0.1851, 0.4467, 0.5415], ["O", 0.2997, 0.0081, 0.9473], ["O", 0.1061, 0.4638, 0.6579], ["O", 0.1766, 0.1459, 0.6876], ["Si", 0.1391, 0.5862, 0.5334], ["O", 0.1647, 0.681, 0.8946], ["O", 0.7144, 0.665, 0.5689], ["Hf", 0.3964, 0.3688, 0.9264], ["Si", 0.2805, 0.5964, 0.8996], ["Si", 0.607, 0.1082, 0.9395], ["O", 0.9056, 0.816, 0.7229], ["O", 0.1262, 0.1241, 0.9727], ["O", 0.9659, 0.3203, 0.5461], ["Si", 0.8091, 0.3266, 0.8182], ["Si", 0.934, 0.6833, 0.7338], ["O", 0.4949, 0.4825, 0.5033], ["O", 0.0303, 0.9847, 0.8157], ["O", 0.9544, 0.6223, 0.8626], ["O", 0.3075, 0.7732, 0.8016], ["O", 0.8463, 0.4412, 0.9737], ["O", 0.3167, 0.2063, 0.5472], ["Si", 0.1614, 0.5964, 0.6764], ["Si", 0.5572, 0.4028, 0.7799], ["Si", 0.6343, 0.0669, 0.6706], ["O", 0.6701, 0.3596, 0.8091], ["Si", 0.8882, 0.9063, 0.5107], ["O", 0.3887, 0.9367, 0.559], ["O", 0.4365, 0.4034, 0.8091], ["O", 0.5244, 0.491, 0.9146], ["O", 0.117, 0.4967, 0.8205], ["Hf", 0.9124, 0.9377, 0.6718], ["O", 0.8474, 0.2015, 0.7976], ["O", 0.475, 0.8718, 0.7478], ["Hf", 0.9866, 0.1369, 0.5171], ["Si", 0.1542, 0.4013, 0.8586], ["O", 0.8515, 0.8891, 0.9743], ["O", 0.2323, 0.3391, 0.7352], ["O", 0.1038, 0.1021, 0.5609], ["Si", 0.2229, 0.1586, 0.5813], ["O", 0.5325, 0.2994, 0.557], ["O", 0.6186, 0.1459, 0.4618], ["O", 0.1384, 0.0567, 0.888], ["O", 0.1353, 0.1552, 0.7678], ["O", 0.7362, 0.4185, 0.5332], ["O", 0.2989, 0.5439, 0.9477], ["O", 0.7449, 0.5546, 0.902], ["O", 0.9555, 0.0357, 0.7376], ["Si", 0.8505, 0.1898, 0.9011], ["Si", 0.663, 0.3387, 0.5703], ["O", 0.873, 0.8092, 0.633], ["O", 0.3856, 0.3679, 0.9891], ["O", 0.908, 0.0739, 0.8785], ["O", 0.5113, 0.2219, 0.9437], ["O", 0.2867, 0.8462, 0.4882], ["Si", 0.7155, 0.494, 0.648], ["O", 0.9191, 0.4882, 0.4876], ["O", 0.8578, 0.0296, 0.5365], ["Hf", 0.4185, 0.9194, 0.6192], ["O", 0.1676, 0.9246, 0.7497], ["O", 0.3941, 0.1364, 0.7717], ["O", 0.7384, 0.0044, 0.7015], ["O", 0.2721, 0.0596, 0.6184], ["O", 0.6346, 0.1387, 0.7662], ["O", 0.6392, 0.5944, 0.6746], ["O", 0.9256, 0.2458, 0.9399], ["Hf", 0.8928, 0.4692, 0.9167], ["O", 0.6626, 0.7399, 0.7407], ["O", 0.4075, 0.745, 0.6151], ["O", 0.2372, 0.6779, 0.5531], ["Si", 0.409, 0.7632, 0.8379], ["Si", 0.6195, 0.6002, 0.9217], ["Hf", 0.9303, 0.4362, 0.6867], ["Si", 0.2053, 0.0189, 0.6646], ["O", 0.6614, 0.6493, 0.4684], ["O", 0.2789, 0.4586, 0.8785], ["O", 0.6471, 0.0973, 0.9887], ["O", 0.7938, 0.8767, 0.4743], ["O", 0.5135, 0.1095, 0.6962], ["O", 0.756, 0.3994, 0.685], ["O", 0.5671, 0.9798, 0.9214], ["O", 0.4192, 0.8722, 0.8728], ["Si", 0.9848, 0.5552, 0.8168], ["Si", 0.3199, 0.6426, 0.5953], ["O", 0.1264, 0.6207, 0.4814], ["O", 0.8352, 0.3149, 0.8712], ["O", 0.1964, 0.2814, 0.8355], ["O", 0.539, 0.7473, 0.8146], ["O", 0.384, 0.652, 0.8707], ["Si", 0.6761, 0.6058, 0.7246], ["Si", 0.8227, 0.2025, 0.6261], ["O", 0.0101, 0.9635, 0.4873], ["O", 0.4686, 0.7321, 0.5283], ["O", 0.6452, 0.4342, 0.6093], ["O", 0.4369, 0.8069, 0.9593], ["O", 0.969, 0.6683, 0.9414], ["Hf", 0.7826, 0.0504, 0.7652], ["Hf", 0.8756, 0.6923, 0.5873], ["Si", 0.5114, 0.1677, 0.7431], ["O", 0.924, 0.3145, 0.6333], ["O", 0.8503, 0.5453, 0.6337], ["Hf", 0.0645, 0.3984, 0.595], ["O", 0.0561, 0.4118, 0.8955], ["O", 0.3831, 0.515, 0.5848], ["O", 0.6296, 0.616, 0.9757], ["O", 0.2094, 0.6416, 0.631], ["Hf", 0.3046, 0.8173, 0.7395], ["O", 0.8882, 0.4488, 0.808], ["Hf", 0.3121, 0.2865, 0.7876], ["Si", 0.0235, 0.7152, 0.896], ["O", 0.0875, 0.9396, 0.6602], ["O", 0.0028, 0.3037, 0.7189], ["Hf", 0.3772, 0.3766, 0.5394], ["O", 0.1818, 0.2776, 0.6079], ["Hf", 0.5997, 0.6202, 0.5234], ["O", 0.2729, 0.2379, 0.9171], ["O", 0.7604, 0.2342, 0.5804], ["O", 0.2485, 0.6583, 0.7118], ["Si", 0.4109, 0.8617, 0.515], ["O", 0.5985, 0.5245, 0.7565], ["O", 0.1084, 0.157, 0.4641], ["O", 0.0252, 0.6169, 0.6993], ["O", 0.7132, 0.156, 0.9096]]}, "definitions": "The barrier for holes is the channel's valence edge less the insulator's, and that for electrons is the insulator's conduction edge less the channel's. By our own rule, the glass's valence edge passes over one filled level for every 20 anions, which in oxides usually puts it 0.2 to 0.7 eV under the highest, and with nitrogen can put it further. Its conduction edge passes over up to as many empty levels that are spread over fewer than ten atoms.", "run_times": ["r²SCAN and HSE06 on the channel's crystal in our DFT code (8 atoms): 49 s on 16 vCPUs (AMD EPYC).", "melt, quench and vibrations of the glass with PET-MAD, 6 runs (111 atoms): 2,100 to 2,562 s each on 4 vCPUs (AMD EPYC).", "r²SCAN relaxation of the glass in our DFT code, 6 runs (111 atoms): 136 to 384 s each on 16 vCPUs (AMD EPYC, Intel Xeon).", "levels of the glass in our DFT code, once with HSE06 and twice with dielectric-dependent PBE0, 6 runs (111 atoms): 381 to 595 s each on 16 vCPUs (AMD EPYC, Intel Xeon).", "melt and quench of the insulator on the channel with PET-MAD, 10 runs (232 atoms): 593 to 1,825 s each on 16 vCPUs (AMD EPYC, Intel Xeon).", "r²SCAN relaxation of the stack in our DFT code, 10 runs (232 atoms): 193 to 755 s each on 16 vCPUs (AMD EPYC, Intel Xeon)."]}